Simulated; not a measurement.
{"formula": "Y7Au2Te2", "space_group": "Imm2", "property": "plasma frequency and Fermi velocity", "method": {"name": "r²SCAN", "program": "The DFT code and BoltzTraP2 26.3.1", "known_error": "In our tests on 28 metals, its plasma frequencies missed the measured ones by 13% in the median and were mostly too high, most of all in the magnets Fe and FeSn, at 1.7 and 2.6 times the measured."}, "notes": ["BoltzTraP2 interpolated the bands from 305 irreducible k-points. The sums over the Fermi surface are at 300 K, without spin–orbit coupling. The plasma frequency is Drude's, unscreened. All electrons are taken to have one mean free path λ, which isn't calculated. Correlations that make electrons heavier are left out.", "These are the figures of the magnetic order that is given, and can change much with that order."], "caution": "The crystal's structure or ground state is in some doubt; see the notes after the results.", "values": {"plasma_frequency_eV": 2.34, "rms_fermi_velocity_1e5_m_per_s": 3.04, "resistivity_times_mean_free_path_1e-16_ohm_m2": 29.3, "lowest_plasma_frequency_eV": 1.21, "highest_plasma_frequency_eV": 3.66, "resistivity_times_mean_free_path_along_best_axis_1e-16_ohm_m2": 12.7, "resistivity_times_mean_free_path_along_worst_axis_1e-16_ohm_m2": 90.5, "spin_polarisation_of_current_percent": 12}, "structure": {"cell": {"a": 4.055, "b": 15.597, "c": 9.822}, "sites": [["Y", "2a", 0, 0, 0], ["Y", "4d", 0, 0.1252, 0.4125], ["Y", "4d", 0, 0.3153, 0.6195], ["Y", "4d", 0, 0.3588, 0.2611], ["Au", "4d", 0, 0.2383, 0.9223], ["Te", "2a", 0, 0, 0.6627], ["Te", "2b", 0, 0.5, 0.7568]], "relaxed_in": "r²SCAN", "starting_structure": "a calculated one from the Materials Cloud three-dimensional crystals database, as copied in the data set Massive Atomic Diversity"}, "ground_state": {"method": "r²SCAN", "program": "dft", "energy_above_hull_meV_per_atom": 0, "magnetic_order": "ferromagnetic"}, "notes_on_the_results": {"notes": ["The plasma frequency is 3.66 eV along a, 1.25 along c and 1.21 along b, with a root mean square of 2.34.", "The resistivity times λ is 12.7 × 10⁻¹⁶ Ω m² along a, 79.9 along c and 90.5 along b, with a harmonic mean of 29.3.", "The mean plasma frequency is 1.75 eV for the majority spin and 1.55 eV for the minority spin, which add in squares. In these sums the two spins have 0.38 and 0.26 states per eV and atom, with root-mean-square velocities of 2.96 and 3.16 × 10⁵ m/s. With one relaxation time, the current's spin polarisation is 12%, in favour of the majority spin.", "The remaining notes are on the crystal's structure and ground state.", "Learned potentials relaxed some other structures of this formula and put them higher, and DFT didn't calculate them, so one may still be lower.", "DFT often gives a metal weak moments that the real one lacks, so this one's may not be real."]}, "run_times": {"this_property": ["r²SCAN single point with band energies, 5 runs (11 atoms, 288 k-points, spin-polarised): from 71 s (bands at 48 k-points) to 2.6 min (bands at 320 k-points) on 16 vCPUs (AMD EPYC), summing to 10 min.", "BoltzTraP2, band interpolation and Boltzmann transport, 3 runs (11 atoms): from 3 s (15 bands, 305 irreducible k-points) to 5 s (14 bands, 144 irreducible k-points) on 4 vCPUs (AMD EPYC), summing to 12 s.", "Together these used 2.8 vCPU-hours."]}}